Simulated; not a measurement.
{"formula": "CsRb2GaO3", "space_group": "C2/m", "property": "effective masses", "method": {"name": "r²SCAN without spin–orbit coupling or phonons, as the bare bands' conductivity masses, averaged over each edge's carriers at 300 K", "program": "The DFT code and BoltzTraP2 26.3.1", "known_error": "We have no test on bands as narrow as its holes', whose masses depend strongly on the functional, and whose real carriers often hop as small polarons, while in our tests the electrons' masses of 12 semiconductors were 8% off HSE06's."}, "notes": ["A carrier's mass is the harmonic mean over directions.", "The distance to the next band is the least at one k-point, among the states within 0.1 eV of the edge.", "The remaining notes are on the crystal's structure and ground state.", "The gap in r²SCAN is typically 20 to 30% too narrow, by our tests."], "values": {"electron_mass_mₑ": 0.39, "electron_masses_by_direction_mₑ": {"at 2° from [101]": 0.37, "along b": 0.38, "at 3° from [10−1]": 0.43}, "electron_density_of_states_mass_mₑ": 0.39, "effective_density_of_conduction_states_at_300_K_per_cm3": 6e+18, "conduction_bottom_at": "Γ", "distance_to_the_next_conduction_band_eV": 1.83, "hole_mass_mₑ": 12, "hole_masses_by_direction_mₑ": {"at 12° from [101]": 7.8, "at 16° from [10−1]": 12, "along b": 22}, "hole_density_of_states_mass_mₑ": 11, "effective_density_of_valence_states_at_300_K_per_cm3": 9.1e+20, "valence_top_at": "Γ", "distance_to_the_next_valence_band_eV": 0.0}, "structure": {"cell": {"a": 7.437, "b": 11.837, "c": 6.921, "beta": 103.51}, "sites": [["Cs", "4g", 0, 0.193, 0], ["Rb", "4h", 0, 0.2579, 0.5], ["Rb", "4i", 0.3762, 0, 0.1595], ["Ga", "4i", 0.1662, 0, 0.6413], ["O", "4i", 0.0928, 0, 0.3549], ["O", "8j", 0.2116, 0.3722, 0.2474]], "relaxed_in": "r²SCAN", "starting_structure": "a calculated one, made by putting other elements into a structure from the Materials Project or the Crystallography Open Database and relaxing it with the learned potential PET-OMat"}, "ground_state": {"method": "r²SCAN", "program": "dft", "energy_above_hull_meV_per_atom": 0, "magnetic_order": "none"}, "run_times": {"this_property": ["r²SCAN single point with band energies, 6 runs (14 atoms, 30 k-points): from 12 s (bands at 150 k-points) to 27 s (bands at 320 k-points) on 16 vCPUs (Intel Xeon), summing to 1.9 min.", "BoltzTraP2, band interpolation and Boltzmann transport (14 atoms, 10 bands, 517 irreducible k-points): 24 s on 4 vCPUs (AMD EPYC).", "Together these used 31 vCPU-minutes."]}}